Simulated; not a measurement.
{"material": "I-43d Cu₁₅Si₄(100) on Pm-3m ScAl₃(100)", "family": "joints between two conductors", "design": {"substrate": "ScAl3", "film": "Cu15Si4", "fit": 1}, "method": "One abrupt interface between two stoichiometric slabs in vacuum, at 0 K, with the film strained to the substrate. Indices are on the axes of each space group's standard setting. Each crystal was relaxed beforehand in r²SCAN+rVV10 in VASP. The learned potential PET-MAD ranked its faces and endings, and with D3 chose the arrangement, and but for magnetic metals and some other magnets set the film's thinning and inner displacements and each slab's far face, which DFT holds as they are. r²SCAN+rVV10 in our DFT code (PAW, 480 eV, dipole correction) relaxed up to 6 Å on each side of the interface, and the same atoms of each slab alone, for up to three pairs of endings. The values are those of the pair with the highest work of separation less the cost of its two cuts, which is the potential's less what the bare slabs gain in DFT.", "check_against_measurements": {"summary": "The works were compared with published values for 30 pairs. The 6 pairs of solid elements, whose values rest on estimated surface energies, were 0.27 J/m² off (root mean square), but the 24 of a metal on a carbide, nitride or boride, mostly measured as liquid drops and then raised by 28% (the median by which the solid metals' calculated surface energies exceed their liquids' measured surface tensions), were 1.3 J/m² too high on average, and their differences hardly beat predicting none (1.15 against 1.26 J/m²). The work functions of 41 faces, nearly all of elements, were 0.31 eV off, and 0.11 eV too low on average. Works between other compounds, and the distance, are unchecked. About a fifth of the library was added after this comparison: most of its magnets, ordered alloys and semimetals, every crystal of over 24 atoms, and those with Pr, Nd or a noble gas.", "properties": {"work of separation": {"bar": "missed, with an error in a change of 1.18 J/m², against a bar of 0.45 and 1.44 for predicting no change", "least_change_taken_as_resolved": "1.45 J/m²"}, "contact potential": {"bar": "missed, with an error in a change of 0.41 eV, against a bar of 0.30 and 0.82 for predicting no change", "least_change_taken_as_resolved": "0.45 eV"}}}, "warnings": ["Only those faces of Cu₁₅Si₄ that have small cells were tried, so it may have one of lower energy.", "Nothing tests how far the two crystals would react in time, or whether this interface could be grown. Other faces, endings or oxygen contents can give very different values."], "caution": "Some of these results are doubtful; see the notes after them.", "substrate": {"formula": "ScAl3", "space_group": "Pm-3m", "lattice_lengths_A": [4.079, 4.079, 4.079], "face": "(100)", "cells_in_the_ending": 1, "outer_planes_before_relaxing": "Al₂, ScAl at 2.0 Å", "on_the_relaxed_bare_face": "each element's outermost atom lies at a depth of 0.0 Å for Al and 2.1 Å for Sc", "bare_work_function_eV": 4.45}, "film": {"formula": "Cu15Si4", "space_group": "I-43d", "lattice_lengths_A": [9.591, 9.591, 9.591], "face": "(100)", "cells_in_the_ending": 1, "outer_planes_before_relaxing": "Cu₂, Cu₂Si₂ at 0.4 Å, Cu₄ at 1.0 Å, Cu₃ at 1.3 Å", "on_the_relaxed_bare_face": "each element's outermost atom lies at a depth of 0.0 Å for Cu and 0.1 Å for Si", "note": "The lattice lengths are the unstrained crystal's, and the bare levels the strained film's.", "bare_work_function_eV": 4.8}, "fit": "1 cell of Cu₁₅Si₄(100) on 5 of ScAl₃(100), with [001] along [012], in 83.2 Å² and 155 atoms; the film is strained by −4.9% and −4.9% in the plane and +5.7% along its normal", "values": {"work_of_separation_J_per_m2": 3.0, "shortest_distance_across_A": 2.42, "contact_potential_eV": 0.35}, "standard_errors": {"work_of_separation_J_per_m2": 0.05, "contact_potential_eV": 0.03}, "definitions": {"work_of_separation_J_per_m2": "The energy to part the interface into two relaxed slabs, with the film still strained.", "shortest_distance_across_A": "The shortest distance between an atom of the substrate and one of the film.", "contact_potential_eV": "The film's work function less the substrate's, on the bare faces that join.", "standard_errors": "Rough allowances for tied endings, a field in a slab, charge in r²SCAN's bands or a semimetal's gap on the k-mesh. They aren't statistical, and leave out the method's own error."}, "search": ["the learned potential PET-MAD, with D3's dispersion, relaxed 96 placings of 6 pairs of endings, and has a work of separation of 3.32 J/m² for this one", "ScAl₃ ends, before relaxing and in one cell of its face, in Al₂, ScAl at 2.0 Å", "Cu₁₅Si₄ ends, before relaxing and in one cell of its face, in Cu₂, Cu₂Si₂ at 0.4 Å, Cu₄ at 1.0 Å, Cu₃ at 1.3 Å"], "other_endings": ["in the same DFT with Cu₁₅Si₄ ending in Cu₂Si₂, Cu₄ at 0.6 Å, Cu₃ at 0.9 Å, Cu₂ at 1.2 Å, which ranks 0.10 J/m² behind: contact potential +0.42 eV and work of separation 2.91 J/m², with a bare work function of 4.86 eV for Cu₁₅Si₄ and Si–Al nearest across (its joined cell's furthest atom, of Cu, moved 1.51 Å; less sure, for a rearranged joined cell)", "in the same DFT with Cu₁₅Si₄ ending in Cu, Cu₂Si₂ at 0.4 Å, Cu₄ at 1.0 Å, Cu₃ at 1.3 Å (the cut goes through a plane of Cu₂, and leaves it partly filled, with Cu), which ranks 0.21 J/m² behind: contact potential +0.43 eV and work of separation 2.77 J/m², with a bare work function of 4.87 eV for Cu₁₅Si₄ and Cu–Al nearest across (its joined cell's furthest atom, of Cu, moved 0.92 Å)", "another pair of endings ties with the first, in this ranking or in the potential's alone, so its values could have come first"], "bonding": "shortest distance across 2.42 Å (Cu–Al, the film's atom first); contacts within 1.17 times their covalent radii and 0.7 Å of both atoms' shortest: Cu–Al 44.5 per nm² at 2.42–2.94 Å, Si–Al 2.4 per nm² at 2.51–2.58 Å", "structure": {"cell_A": [[4.079, 8.159, 0.0], [-8.159, 4.079, 0.0], [0.0, 0.0, 38.4]], "symbols": "Sc Al Al Al Sc Al Al Al Sc Al Al Al Sc Al Al Al Sc Al Al Al Sc Al Al Al Sc Al Al Al Sc Al Al Al Sc Al Al Al Sc Al Al Al Sc Al Al Al Sc Al Al Al Sc Al Al Al Sc Al Al Al Sc Al Al Al Cu Cu Si Si Cu Cu Cu Cu Cu Cu Cu Cu Cu Si Si Cu Cu Cu Cu Cu Cu Si Si Cu Cu Cu Cu Cu Cu Cu Cu Cu Si Si Cu Cu Cu Cu Cu Cu Si Si Cu Cu Cu Cu Cu Cu Cu Cu Cu Si Si Cu Cu Cu Cu Cu Cu Si Si Cu Cu Cu Cu Cu Cu Cu Cu Cu Si Si Cu Cu Cu Cu Cu Cu Si Si Cu Cu Cu Cu Cu Cu Cu Cu Cu Si Si Cu Cu Cu Cu", "substrate_atoms": 60, "positions_from_the_learned_potential_A": [[-4.08, 4.08, 7.3], [-2.04, 6.12, 7.28], [-4.08, 6.12, 9.3], [-2.04, 4.09, 9.31], [-4.08, 4.08, 11.38], [-2.04, 6.12, 11.37], [-4.08, 6.14, 13.42], [-2.03, 4.08, 13.41], [-4.07, 4.08, 15.39], [-2.06, 6.13, 15.52], [-4.14, 6.07, 17.58], [-2.11, 4.03, 17.39], [-4.08, 8.16, 7.3], [-2.04, 10.2, 7.28], [-4.08, 10.2, 9.3], [-2.04, 8.17, 9.31], [-4.08, 8.16, 11.38], [-2.04, 10.2, 11.37], [-4.08, 10.18, 13.41], [-2.04, 8.16, 13.43], [-4.05, 8.18, 15.48], [-2.02, 10.19, 15.52], [-4.1, 10.19, 17.6], [-2.04, 8.15, 17.78], [-0.0, 0.0, 7.3], [-6.12, 6.12, 7.28], [0.0, 2.04, 9.3], [-6.12, 4.09, 9.31], [-0.0, 0.0, 11.38], [-6.12, 6.12, 11.37], [-0.0, 2.05, 13.4], [-6.11, 4.08, 13.4], [-4.05, 12.21, 15.38], [-6.11, 6.14, 15.4], [0.03, 1.99, 17.37], [-6.09, 4.16, 17.42], [-0.0, 4.08, 7.3], [2.04, 6.12, 7.28], [0.0, 6.12, 9.3], [2.04, 4.09, 9.31], [-0.0, 4.08, 11.38], [2.04, 6.12, 11.37], [-0.01, 6.13, 13.41], [2.05, 4.09, 13.41], [-0.01, 4.11, 15.42], [2.04, 6.13, 15.45], [-0.0, 6.17, 17.57], [-6.09, 8.18, 17.45], [-0.0, 8.16, 7.3], [-2.04, 2.04, 7.28], [-4.08, 2.04, 9.3], [2.04, 8.17, 9.31], [-0.0, 8.16, 11.38], [-2.04, 2.04, 11.37], [-0.0, 10.18, 13.41], [2.03, 8.15, 13.4], [-0.04, 8.14, 15.46], [-2.03, 2.01, 15.42], [-4.06, 2.07, 17.52], [2.09, 8.14, 17.44], [-7.27, 5.01, 31.08], [-0.04, 3.46, 31.08], [2.84, 8.15, 31.12], [2.09, 4.39, 31.12], [-4.44, 10.12, 30.74], [1.21, 6.5, 30.74], [-1.16, 5.89, 30.47], [-2.07, 10.74, 30.49], [-1.61, 8.32, 30.33], [-4.01, 7.74, 30.2], [0.78, 8.88, 30.19], [-3.92, 2.99, 29.84], [-3.39, 5.47, 29.84], [-1.77, 3.8, 29.47], [-5.54, 4.66, 29.47], [-6.45, 6.78, 29.54], [-0.86, 1.67, 29.54], [0.47, 4.75, 29.02], [-3.69, 11.86, 29.03], [-5.37, 9.05, 28.63], [2.15, 7.57, 28.63], [-0.13, 7.08, 28.67], [-3.09, 9.54, 28.68], [-0.75, 9.28, 28.2], [-2.47, 7.34, 28.21], [-2.61, 2.03, 27.93], [-4.7, 6.44, 27.93], [-3.65, 4.23, 27.74], [-1.42, 5.26, 27.6], [-5.89, 3.2, 27.6], [-6.79, 5.43, 27.42], [-0.51, 3.03, 27.42], [-0.81, 0.68, 26.96], [1.66, 3.7, 26.96], [1.19, 6.01, 26.94], [-4.41, 10.61, 26.94], [0.93, 8.33, 26.52], [-4.16, 8.3, 26.53], [-1.08, 7.14, 26.13], [-2.14, 9.48, 26.13], [-3.19, 6.12, 26.08], [-4.12, 2.34, 26.08], [-2.4, 3.98, 25.67], [-4.9, 4.49, 25.67], [-7.24, 3.89, 25.45], [-0.07, 4.58, 25.45], [0.43, 2.19, 25.28], [-1.96, 1.7, 25.11], [-5.34, 6.77, 25.11], [2.21, 5.02, 24.88], [2.72, 7.52, 24.88], [-3.82, 9.9, 24.57], [0.6, 6.76, 24.48], [-0.55, 8.8, 24.36], [-3.02, 7.77, 24.36], [-1.69, 10.89, 23.96], [-1.6, 5.85, 24.11], [-3.43, 2.97, 23.73], [-3.93, 5.5, 23.57], [-6.22, 4.96, 23.53], [-1.11, 3.46, 23.62], [1.4, 3.08, 23.14], [-0.36, 1.36, 23.04], [-4.93, 8.68, 22.63], [1.49, 8.48, 22.99], [1.79, 6.56, 21.54], [-4.07, 11.28, 22.74], [0.37, 5.13, 22.75], [-0.63, 7.32, 22.29], [-2.63, 9.33, 22.41], [-3.02, 7.1, 22.03], [-0.38, 9.65, 22.06], [-4.71, 3.86, 21.89], [-2.06, 4.94, 21.94], [-5.14, 6.36, 21.38], [-2.26, 2.38, 21.65], [-6.94, 4.65, 21.12], [-0.04, 3.09, 21.06], [2.95, 8.47, 20.98], [1.88, 4.35, 20.66], [-4.13, 10.2, 20.51], [1.98, 6.17, 19.09], [-2.14, 10.56, 19.15], [-0.37, 5.96, 20.21], [-1.84, 8.39, 20.32], [-4.21, 8.16, 19.06], [0.22, 8.19, 18.99], [-4.0, 2.39, 19.95], [-2.98, 6.14, 19.81], [-2.09, 3.99, 19.88], [-4.94, 4.57, 19.67], [-6.43, 6.37, 19.25], [-1.74, 1.78, 19.19], [-0.01, 4.01, 18.7], [-8.11, 4.12, 18.91]], "relaxed_positions_A": [[-4.08, 4.08, 7.3], [-2.04, 6.12, 7.28], [-4.08, 6.12, 9.3], [-2.04, 4.09, 9.31], [-4.08, 4.08, 11.38], [-2.04, 6.12, 11.37], [-4.07, 6.13, 13.42], [-2.04, 4.09, 13.41], [-4.07, 4.08, 15.41], [-2.06, 6.13, 15.56], [-4.15, 6.09, 17.59], [-2.09, 4.01, 17.4], [-4.08, 8.16, 7.3], [-2.04, 10.2, 7.28], [-4.08, 10.2, 9.3], [-2.04, 8.17, 9.31], [-4.08, 8.16, 11.38], [-2.04, 10.2, 11.37], [-4.07, 10.19, 13.42], [-2.04, 8.16, 13.44], [-4.07, 8.17, 15.47], [-2.02, 10.18, 15.59], [-4.12, 10.18, 17.61], [-2.08, 8.13, 17.8], [-0.0, 0.0, 7.3], [-6.12, 6.12, 7.28], [0.0, 2.04, 9.3], [-6.12, 4.09, 9.31], [-0.0, 0.0, 11.38], [-6.12, 6.12, 11.37], [-0.0, 2.04, 13.41], [-6.11, 4.07, 13.41], [-4.05, 12.21, 15.41], [-6.11, 6.14, 15.44], [0.03, 2.01, 17.4], [-6.07, 4.17, 17.46], [-0.0, 4.08, 7.3], [2.04, 6.12, 7.28], [0.0, 6.12, 9.3], [2.04, 4.09, 9.31], [-0.0, 4.08, 11.38], [2.04, 6.12, 11.37], [-0.01, 6.12, 13.42], [2.04, 4.09, 13.41], [-0.0, 4.11, 15.42], [2.05, 6.13, 15.48], [0.02, 6.15, 17.57], [-6.1, 8.15, 17.45], [-0.0, 8.16, 7.3], [-2.04, 2.04, 7.28], [-4.08, 2.04, 9.3], [2.04, 8.17, 9.31], [-0.0, 8.16, 11.38], [-2.04, 2.04, 11.37], [-0.0, 10.18, 13.43], [2.04, 8.15, 13.41], [-0.02, 8.14, 15.47], [-2.03, 2.01, 15.45], [-4.04, 2.07, 17.54], [2.09, 8.14, 17.47], [-7.28, 5.02, 31.17], [-0.04, 3.48, 31.17], [2.83, 8.17, 31.22], [2.09, 4.41, 31.21], [-4.44, 10.14, 30.83], [1.21, 6.52, 30.83], [-1.17, 5.91, 30.57], [-2.07, 10.75, 30.58], [-1.62, 8.33, 30.42], [-4.01, 7.76, 30.29], [0.78, 8.9, 30.28], [-3.92, 3.0, 29.93], [-3.4, 5.49, 29.94], [-1.77, 3.82, 29.56], [-5.54, 4.68, 29.56], [-6.45, 6.8, 29.63], [-0.86, 1.69, 29.63], [0.46, 4.77, 29.12], [-3.7, 11.88, 29.12], [-5.38, 9.07, 28.72], [2.15, 7.58, 28.72], [-0.14, 7.1, 28.77], [-3.09, 9.56, 28.77], [-0.76, 9.3, 28.29], [-2.48, 7.36, 28.3], [-2.61, 2.04, 28.03], [-4.7, 6.45, 28.03], [-3.66, 4.25, 27.83], [-1.42, 5.28, 27.69], [-5.89, 3.22, 27.69], [-6.8, 5.45, 27.52], [-0.52, 3.05, 27.51], [-0.81, 0.7, 27.05], [1.66, 3.72, 27.05], [1.18, 6.03, 27.03], [-4.41, 10.63, 27.03], [0.93, 8.34, 26.61], [-4.16, 8.31, 26.62], [-1.09, 7.16, 26.23], [-2.15, 9.5, 26.22], [-3.19, 6.14, 26.17], [-4.12, 2.36, 26.17], [-2.4, 3.99, 25.76], [-4.91, 4.5, 25.76], [-7.24, 3.9, 25.54], [-0.07, 4.6, 25.54], [0.42, 2.21, 25.37], [-1.96, 1.71, 25.2], [-5.35, 6.79, 25.2], [2.21, 5.04, 24.97], [2.72, 7.54, 24.97], [-3.83, 9.92, 24.67], [0.6, 6.76, 24.55], [-0.49, 8.83, 24.46], [-2.99, 7.8, 24.42], [-1.68, 10.9, 24.05], [-1.63, 5.86, 24.18], [-3.41, 3.0, 23.78], [-3.96, 5.55, 23.61], [-6.24, 4.98, 23.6], [-1.1, 3.47, 23.7], [1.4, 3.12, 23.21], [-0.35, 1.38, 23.11], [-4.89, 8.68, 22.73], [1.52, 8.47, 23.06], [1.79, 6.55, 21.59], [-4.05, 11.3, 22.82], [0.32, 5.14, 22.78], [-0.65, 7.34, 22.36], [-2.6, 9.35, 22.46], [-3.04, 7.14, 22.03], [-0.36, 9.64, 22.13], [-4.75, 3.83, 21.96], [-2.1, 4.96, 21.98], [-5.17, 6.32, 21.46], [-2.27, 2.4, 21.7], [-6.94, 4.59, 21.13], [-0.03, 2.99, 21.06], [2.95, 8.47, 21.04], [1.84, 4.33, 20.8], [-4.12, 10.23, 20.58], [1.96, 6.1, 19.16], [-2.18, 10.57, 19.19], [-0.39, 5.96, 20.27], [-1.82, 8.41, 20.35], [-4.28, 8.18, 19.16], [0.2, 8.17, 18.99], [-4.04, 2.35, 20.0], [-2.96, 6.18, 19.81], [-2.15, 4.0, 19.91], [-4.89, 4.56, 19.72], [-6.38, 6.37, 19.27], [-1.75, 1.79, 19.23], [-0.01, 4.01, 18.77], [-8.12, 4.13, 18.94]], "largest_force_eV_per_A": 0.035}, "notes_on_the_results": {"warnings": ["The joined cell has rearranged, moving an atom of Cu in Cu₁₅Si₄ by 1.8 Å, and another search could end elsewhere."]}, "run_times": ["structure search with the learned potential PET-MAD and D3 (155 atoms): 560 s on 16 vCPUs (Intel Xeon).", "r²SCAN+rVV10 relaxation of a slab in our DFT code, 7 runs (60 to 155 atoms): 38 to 324 s each on 16 vCPUs (AMD EPYC, Intel Xeon).", "r²SCAN+rVV10 single point of a slab in our DFT code, 7 runs (60 to 155 atoms): 55 to 447 s each on 16 vCPUs (AMD EPYC, Intel Xeon)."]}